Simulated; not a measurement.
{"formula": "BaTe2O6", "space_group": "Cmcm", "property": "point defect", "of": {"defect": "Te vacancy", "site_is_one_of": [["Te", "4a", 0, 0, 0], ["Te", "4c", 0, 0.5852, 0.25]]}, "method": {"name": "r²SCAN supercell at one k-point, searched from several starting structures in PBEsol, corrected for its size, and set against HSE06's band edges", "program": "VASP 6.6.1, with our DFT code for the band edges and the permittivity, and pydefect 0.10.1 for the correction", "known_error": "Seven anion vacancies' levels were 0.6 eV from measured ones on average; formation energies were 0.5 eV off for Schottky and Frenkel pairs, nearly all in halides, and a like calculation of neutral oxygen vacancies was 0.8 eV off."}, "notes": ["Charges from +2 to −4 were calculated, in a supercell of 72 atoms whose images lie 10.2 Å apart. There, at one mean-value k-point, away from Γ, VASP relaxed 24 defect structures with PBEsol, and then, with r²SCAN, the best at each charge that the defect held. A relaxation stops, often at its first step in the second functional, once it is predicted to gain under 4 meV more in the first or 8 meV in the second, and that gain is counted. One that runs out of steps may have up to 50 meV left. The size correction (after Kumagai and Oba) uses a static permittivity of 10 to 38 by axis.", "Only the nearest neighbours are listed, so longer bonds may be left out.", "The remaining notes are on the crystal's structure and ground state.", "The gap in r²SCAN is typically 20 to 30% too narrow, by our tests."], "caution": "Some of these results are doubtful; see the notes after them.", "values": {"stable_charges": null, "transition_levels": null, "formation_energy_with_fermi_level_at_valence_band_top_eV": null, "formation_energy_with_fermi_level_in_mid_gap_eV": null}, "structure": {"cell": {"a": 5.598, "b": 12.87, "c": 7.363}, "sites": [["Ba", "4c", 0, 0.2796, 0.25], ["Te", "4a", 0, 0, 0], ["Te", "4c", 0, 0.5852, 0.25], ["O", "4c", 0, 0.7272, 0.25], ["O", "4c", 0, 0.953, 0.25], ["O", "16h", 0.2362, 0.1051, 0.0449]], "relaxed_in": "r²SCAN", "starting_structure": "a calculated one from the Materials Project"}, "ground_state": {"method": "r²SCAN", "program": "our DFT code", "energy_above_hull_meV_per_atom": 0, "magnetic_order": "none"}, "notes_on_the_results": {"notes": ["The band edges are HSE06's, by our DFT code, 3.3 eV apart. Aligned by the mean electrostatic potential, HSE06's valence-band top lies 0.57 eV below r²SCAN's, and its conduction-band bottom 0.30 eV above r²SCAN's, whose gap is 2.46 eV with the supercell's settings. These values leave out spin–orbit coupling, which hardly changes the ground state's gap. Unless it is said below, a deep level stays put while those edges move, so its depth changes by that edge's shift.", "The defect's levels aren't settled, since at a charge of +2, 0 and −2 the whole cell rearranged. Started from the same rearrangement, the perfect supercell gains nothing that matters in PBEsol, so the rearrangement is the defect's own, and reaches too far for this cell.", "The study goes on without counting those runs of the defect, so none of the numbers below is settled. As the Fermi level rises through the gap, the defect's charge goes from +1 to −2, then −3, then −4. (+1/−2) isn't settled: at a charge of −1, its hole might trap itself in so polar a crystal, and no distortion that would trap it was calculated. Whatever that state's energy, the charges 0 and −2 cross 0.80 eV above the valence-band top and 2.53 eV below the conduction-band bottom. The charge of +1 may not be stable at all, since the state at a charge of −1 may lie lower. (−2/−3) lies 1.77 eV above the valence-band top and 1.56 eV below the conduction-band bottom. (−3/−4) lies 2.23 eV above the valence-band top and 1.10 eV below the conduction-band bottom.", "At a charge of +1, with one unpaired electron and 80% of the atoms' spin on two O, one O atom nearby moves 1.7 Å, and then has 2 Te at 2.00 to 2.12 Å, while 2 other O atoms move 0.9 to 1.7 Å towards the site. At a charge of −2, one O atom nearby moves 1.7 Å, and then has 2 Te at 1.99 to 2.06 Å and 1 O at 2.42 Å, while one other O atom moves 1.7 Å. At a charge of −3, with one unpaired electron and 58% of the atoms' spin on two O and one Te, one O atom nearby moves 1.8 Å, and then has 1 O at 1.42 Å, while one other O atom moves 0.9 Å towards the site. At a charge of −4, one O atom nearby moves 1.7 Å, and then has 1 O at 1.46 Å, while one other O atom moves 0.9 Å towards the site.", "Formation energy, not settled: 7.19 eV with the Fermi level in mid-gap (6.33 eV at the valence-band top and 1.20 eV at the conduction-band bottom), under the conditions of growth that favour the defect most, with a chemical potential, counted from the element at 0 K, of −1.23 eV for Te, in equilibrium with O₂ gas at 1000 K and 1 bar and solid BaTeO₄ from the Materials Project. Under the conditions that favour it least, it costs 0.39 eV more.", "At a charge of −3 the defect can capture a hole from the valence-band top, which frees 1.77 eV. Its luminescence isn't settled, since its levels aren't, so these numbers are only for information. The atoms then rearrange, by 22.9 amu^½ Å in mass-weighted distance, and give 0.56 eV to phonons, so the emission peaks at 1.22 eV. Of that relaxation, 0.12 eV is the correction for the cell's size, mostly for the ions' polarisation beyond it. The motion and its forces are only those within the cell. An atom moves by 1.5 Å or more, so that distance is too long if a like site lies nearer. By the forces that set off that motion, the phonons' mean energy is 60 meV, and so the Huang–Rhys factor is 9.3. That makes the band 0.43 eV wide at half its height in the cold, and 0.47 eV at 300 K. The two states' parabolas cross 0.66 eV up, which is the classical barrier to capture without light. Any error in HSE06's gap passes into these energies.", "At a charge of +2, +1, 0 and −2 at least one starting structure didn't settle, or rearranged the whole cell, and is left out. It didn't settle on every site, so a lower one may have been missed.", "These further numbers aren't settled. A state at a charge of −1 isn't counted, since a carrier might trap itself more deeply. States at a charge of +2, 0 and −2 aren't counted, since the whole cell rearranged. If they are counted, then by r²SCAN's own states, at +2, +1, 0, −1, −2, −3 and −4, (−1/−2) lies 0.61 eV inside the valence band, (+2/0) lies 1.30 eV above the valence-band top, (0/−2) lies 1.33 eV above the valence-band top and (−2/−4) lies 0.84 eV below the conduction-band bottom. A carrier in a wide orbital is counted from its band edge there, and moves with it from r²SCAN to HSE06. The energy of so spread a hole depends on the cell. At its one k-point, the perfect crystal's highest filled level lies 0.11 eV below the valence-band top. The formation energy in mid-gap is then 6.21 eV, under the conditions of growth that favour the defect most."]}, "run_times": {"this_property": ["Our DFT code, r²SCAN single point (18 atoms, 45 k-points): 13 s on 4 vCPUs (AMD EPYC).", "Our DFT code, HSE06 single point with band energies (18 atoms, 45 k-points, bands at 2 k-points): 80 s on 16 vCPUs (AMD EPYC).", "Our DFT code, r²SCAN single point with band energies (18 atoms, 96 k-points, bands at 4 k-points): 17 s on 4 vCPUs (AMD EPYC).", "Our DFT code, r²SCAN DFPT Γ-point phonons, permittivity and Born charges with their ground state (18 atoms, 72 k-points, further k-points of its own for the field's response): 59 s on 16 vCPUs (AMD EPYC).", "pydefect, finite-size charge corrections, 29 runs: 2 to 3 s each on 4 vCPUs, summing to 63 s.", "Its runs, timed or not, include those on the perfect crystal, and any on an element, but not those behind its hull of competing phases."]}}